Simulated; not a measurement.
{"material": "amorphous B₃₉Zn₃₉Si₂₂ oxide", "family": "silicate glasses and oxynitrides", "design": {"base": "B", "second": "Si", "second_percent": 22, "third": "Zn", "third_percent": 39, "fourth": null, "fourth_percent": 0, "nitrogen": 0}, "nominal_atomic_percent": {"B": 16.15, "O": 58.59, "Si": 9.11, "Zn": 16.15}, "method": "One cell of this glass, which learned potentials quenched from the melt and DFT then relaxed. One cell's values scatter about the glass's. Springs kept the hot anions from pairing. So fast a quench leaves more disorder than a real glass has, and the composition may really crystallise or unmix. VASP then calculated the cells in r²SCAN+rVV10 at one k-point, without spin. A cell counts as relaxed if no force is over 0.15 eV/Å. A learned potential proposes how the ions follow a strain or a field, and directions in which it slides are pinned. That can leave one cell's modulus a fifth too high. The moduli are Voigt's averages, an upper bound. Neighbours are counted within 1.32 times the cation's usual distance to its three nearest anions, and their means are over the cations. The mean bond length averages each kind of bond's median. The formation energy is from the elements' crystals and molecules, whose runs had their own cutoff and k-meshes, with no correction. The electrons' responses are plain r²SCAN's. The spectrum is of independent electrons on a finer mesh, with the empty bands raised by HSE06's shift. Tauc's line is fitted where α is 30,000 to 200,000 per cm, and no gap is given where it ends well below the cells' lowest transitions. The index is at 633 nm, from ε∞ in a finite field, with that spectrum's dispersion.", "check_against_measurements": {"summary": "Against measurements on dense films and bulk glasses of oxides and oxynitrides, this method's mean error, and its root-mean-square error in a change, were: density 1% low and 5% (45 cases); Young's modulus 18% low and 21% (29 cases); index 1% high and 3% (34 cases); dielectric constant κ 3% low and 37% (76 cases); Tauc gap 13% low and 23% (31 cases, and 1 with no value). Over amorphous materials of all sorts, they were 1% high and 2% for 50 bond lengths, and 1% high and 13% for 53 coordination numbers. No formation energy or thermal conductivity was compared.", "properties": {"density": {"bar": "met", "least_change_taken_as_resolved": "12%"}, "Young's modulus": {"bar": "missed, with an error in a change of 21% (23% among films), against a bar of 11% and 64% for predicting no change", "least_change_taken_as_resolved": "26%"}, "refractive index": {"bar": "missed, with an error in a change of 4.1% among films, against a bar of 3.5% and 19% for predicting no change", "least_change_taken_as_resolved": "7%"}, "dielectric constant κ": {"bar": "missed, with an error in a change of 37% (45% among films), against a bar of 15% and 90% for predicting no change", "least_change_taken_as_resolved": "57%"}, "Tauc gap": {"bar": "missed, with an error in a change of 23%, against a bar of 9% and 39% for predicting no change", "least_change_taken_as_resolved": "26%"}, "mean bond length": {"bar": "missed, with an error in a change of 2.7% among films, against a bar of 2% and 22% for predicting no change", "least_change_taken_as_resolved": "4%"}, "mean coordination number": {"bar": "missed, with an error in a change of 13% (15% among films), against a bar of 10% and 69% for predicting no change", "least_change_taken_as_resolved": "17%"}}}, "atoms_in_the_cell": {"B": 16, "O": 58, "Si": 9, "Zn": 16}, "density_g_per_cm3": 3.209, "youngs_modulus_gpa": 42.59, "mean_coordination": 3.61, "mean_bond_length_angstrom": 1.691, "formation_energy_ev_per_atom": -2.318, "static_dielectric_constant": 6.037, "refractive_index": 1.62, "bulk_modulus_gpa": 32.628, "shear_modulus_gpa": 16.605, "electronic_dielectric_constant": 2.581, "hse06_gap_between_levels_at_gamma_ev": 4.16, "failures": [], "structure_from_the_learned_potential": {"cubic_cell_side_angstrom": 10.824, "positions_angstrom": {"B": [[4.663, 1.657, 7.658], [8.913, 1.637, 9.62], [4.712, 3.904, 6.699], [6.849, 2.3, 4.389], [6.909, 2.842, 10.149], [0.1, 7.608, 8.196], [2.147, 1.276, 3.057], [4.046, 6.171, 1.837], [0.823, 4.876, 5.474], [1.693, 0.023, 7.378], [2.237, 3.07, 4.589], [3.593, 2.232, 10.031], [1.963, 0.376, 9.967], [3.565, 10.3, 2.138], [7.028, 4.246, 6.203], [3.114, 5.034, 8.103]], "O": [[9.815, 9.404, 1.758], [1.113, 7.824, 1.653], [7.785, 2.294, 9.201], [3.391, 6.742, 0.785], [4.817, 0.01, 2.247], [4.846, 0.346, 7.431], [10.029, 4.241, 8.612], [7.383, 10.555, 1.526], [6.762, 2.604, 3.036], [4.32, 2.232, 8.874], [4.881, 2.548, 6.635], [9.591, 1.213, 2.811], [4.582, 8.505, 7.834], [3.473, 4.416, 6.935], [3.377, 9.231, 1.312], [4.996, 5.257, 1.526], [6.6, 4.176, 9.992], [8.623, 9.416, 10.306], [10.686, 6.623, 9.149], [1.124, 7.506, 7.297], [10.533, 5.156, 6.191], [6.432, 2.122, 0.364], [0.186, 9.002, 4.037], [9.436, 0.047, 6.062], [7.225, 6.871, 8.841], [3.163, 3.955, 4.067], [2.081, 9.843, 6.59], [9.326, 1.653, 0.073], [2.353, 1.747, 4.329], [0.843, 0.052, 10.647], [2.199, 10.774, 8.679], [6.656, 1.048, 4.815], [0.682, 4.621, 10.754], [3.488, 3.388, 10.728], [10.083, 8.697, 8.165], [1.54, 2.027, 2.09], [6.94, 9.668, 7.624], [7.643, 7.914, 1.488], [2.913, 1.162, 10.558], [8.901, 5.682, 0.792], [4.042, 5.69, 8.868], [2.017, 8.297, 9.989], [1.53, 5.897, 4.855], [1.798, 4.898, 8.407], [2.469, 10.792, 2.795], [5.771, 4.756, 6.548], [1.494, 4.989, 2.381], [9.625, 2.626, 6.593], [0.858, 1.055, 7.066], [9.823, 6.957, 2.745], [5.401, 10.049, 9.82], [1.171, 3.558, 5.296], [9.623, 0.903, 8.632], [3.628, 6.389, 3.15], [7.766, 9.512, 4.234], [7.186, 3.357, 5.223], [8.073, 4.738, 6.921], [7.457, 5.75, 3.098]], "Si": [[8.313, 9.329, 1.051], [10.707, 8.348, 2.617], [5.436, 9.865, 8.254], [0.449, 5.103, 9.249], [10.062, 1.143, 7.031], [2.46, 5.367, 3.611], [8.325, 6.555, 2.076], [9.571, 4.155, 7.046], [2.448, 8.089, 0.665]], "Zn": [[7.96, 5.577, 9.95], [0.03, 5.755, 1.346], [1.972, 3.587, 1.073], [6.379, 10.469, 3.362], [6.324, 4.366, 2.603], [10.794, 1.035, 1.351], [5.48, 6.821, 8.216], [4.808, 4.773, 10.448], [0.865, 8.619, 5.729], [8.135, 8.505, 8.628], [9.351, 10.635, 4.031], [2.678, 8.547, 8.198], [7.467, 10.36, 5.935], [5.736, 0.272, 0.475], [10.343, 9.984, 9.627], [8.043, 1.68, 1.736]]}}, "structure_relaxed_by_dft": {"cubic_cell_side_angstrom": 10.748, "positions_angstrom": {"B": [[4.635, 1.674, 7.595], [8.857, 1.614, 9.529], [4.627, 3.928, 6.618], [6.785, 2.297, 4.33], [6.813, 2.79, 10.0], [0.15, 7.48, 8.199], [2.163, 1.264, 3.083], [4.038, 6.188, 1.777], [0.841, 4.86, 5.424], [1.702, 0.054, 7.332], [2.321, 3.085, 4.559], [3.629, 2.242, 9.998], [2.013, 0.423, 9.937], [3.521, 10.229, 2.138], [6.938, 4.279, 6.123], [3.046, 5.007, 8.056]], "O": [[9.732, 9.333, 1.784], [1.126, 7.805, 1.669], [7.695, 2.198, 9.082], [3.334, 6.699, 0.722], [4.75, 0.064, 2.252], [4.821, 0.361, 7.373], [9.902, 4.183, 8.552], [7.309, 10.48, 1.486], [6.704, 2.597, 2.974], [4.308, 2.258, 8.811], [4.822, 2.576, 6.569], [9.506, 1.22, 2.806], [4.583, 8.425, 7.701], [3.384, 4.429, 6.855], [3.378, 9.171, 1.293], [5.022, 5.307, 1.471], [6.529, 4.126, 9.8], [8.62, 9.362, 10.221], [10.637, 6.525, 9.183], [1.164, 7.329, 7.291], [10.47, 5.114, 6.142], [6.314, 2.108, 0.308], [0.159, 8.893, 4.062], [9.377, 0.002, 6.018], [7.196, 6.81, 8.77], [3.237, 4.002, 4.059], [2.049, 9.717, 6.629], [9.253, 1.686, 0.064], [2.495, 1.76, 4.318], [0.887, 0.089, 10.615], [2.214, 0.115, 8.623], [6.628, 1.046, 4.77], [0.572, 4.432, 10.745], [3.492, 3.407, 10.675], [10.082, 8.587, 8.119], [1.523, 2.032, 2.152], [6.926, 9.622, 7.58], [7.579, 7.839, 1.434], [3.007, 1.146, 10.561], [8.697, 5.503, 0.887], [3.979, 5.709, 8.769], [1.949, 8.327, 9.903], [1.545, 5.906, 4.832], [1.773, 4.749, 8.449], [2.41, 10.686, 2.804], [5.683, 4.806, 6.48], [1.509, 4.974, 2.38], [9.525, 2.6, 6.501], [0.878, 1.067, 6.923], [9.741, 6.87, 2.711], [5.336, 9.923, 9.745], [1.205, 3.549, 5.211], [9.62, 0.902, 8.564], [3.629, 6.424, 3.093], [7.689, 9.398, 4.183], [7.053, 3.387, 5.144], [7.998, 4.742, 6.833], [7.321, 5.785, 3.21]], "Si": [[8.257, 9.262, 1.029], [10.635, 8.265, 2.621], [5.408, 9.785, 8.174], [0.409, 4.977, 9.251], [10.007, 1.128, 6.95], [2.486, 5.392, 3.588], [8.196, 6.501, 2.121], [9.48, 4.123, 6.975], [2.408, 8.061, 0.646]], "Zn": [[7.893, 5.511, 9.89], [10.64, 5.496, 1.446], [2.0, 3.55, 1.102], [6.318, 10.382, 3.316], [6.251, 4.369, 2.616], [10.716, 1.054, 1.356], [5.492, 6.721, 8.027], [4.787, 4.801, 10.331], [0.84, 8.493, 5.748], [8.118, 8.44, 8.559], [9.293, 10.525, 3.993], [2.704, 8.421, 8.138], [7.413, 10.278, 5.876], [5.639, 0.263, 0.453], [10.367, 9.891, 9.565], [7.964, 1.683, 1.694]]}}, "run_times": ["melt and quench on the learned potential PET-MAD-S 1.6 (with VASP's single points, to correct its pressure), 6 runs (99 atoms): 2,155 to 3,514 s each on 16 vCPUs (AMD EPYC, Intel Xeon).", "r²SCAN+rVV10 relaxation in VASP, 6 runs (99 atoms): 839 to 2,792 s each on 16 vCPUs (AMD EPYC, Intel Xeon).", "r²SCAN response to a field in VASP, 4 runs (99 atoms): 1,275 to 1,949 s each on 16 vCPUs (AMD EPYC).", "r²SCAN+rVV10 force constants in VASP, 4 runs (99 atoms): 1,138 to 1,281 s each on 16 vCPUs (AMD EPYC).", "r²SCAN+rVV10 elastic constants in VASP, 6 runs (99 atoms): 1,681 to 2,446 s each on 16 vCPUs (AMD EPYC, Intel Xeon).", "HSE06 levels in VASP, 4 runs (99 atoms): 110 to 217 s each on 16 vCPUs (AMD EPYC, Intel Xeon).", "r²SCAN optical spectrum in VASP, 4 runs (99 atoms): 1,044 to 1,698 s each on 16 vCPUs (AMD EPYC)."]}